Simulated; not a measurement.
{"formula": "Sc12Co6Bi", "space_group": "Im-3", "property": "relaxed structure and formation energy", "method": {"name": "r²SCAN", "program": "dft", "known_error": "On alloys and other crystals with few anions or none in our tests, it missed measured formation enthalpies by 0.05 eV per atom and volumes by 1.5% on average. Its competing phases and elements may have used any of our builds. Put on one zero, their energies agreed within 0.13 meV per atom in nine of ten, but about one magnetic run in fifty ended in another state."}, "notes": ["A learned potential took the relaxation's first steps, and DFT finished it. No distortion of lower symmetry was looked for, except any that an order of spins or orbitals brings, so the crystal may be unstable against one.", "The values with spin–orbit coupling rest on a further run, with no atom moved. All the others leave it out.", "The hull is built from a list of measured and predicted phases of these elements, in the same method. Most of those were relaxed by a learned potential and then loosely by DFT, which in a few left the potential's cell as it was.", "In our tests the cohesive energies of 22 transition metals missed by 0.4 eV per atom on average, and a compound carries its elements' errors in proportion.", "Without spin–orbit coupling, which lowers free atoms of Tl, Pb, Bi and Po, the cohesive energy is too high.", "The states at the Fermi level are averaged over about 0.1 eV.", "The formation energy is relative to hcp Sc (ferromagnetic in r²SCAN, unlike the real metal; the moments lower that metal by about 40 meV per Sc atom), ferromagnetic fcc Co (lower in r²SCAN than its usual form) and rhombohedral Bi.", "Our list of phases has no other structure of this formula, so none was compared.", "r²SCAN puts the magnetic metals Cr, Fe and Co too low in energy beside many of their compounds, so one that has been made can seem unstable, most of all where that element is among its competing phases. In our tests, the formation energies of CoSb, Co₂P, Zr₂Co, HfCo₂, FeGe, FeSi and Cr₃Si lay about 0.1 to 0.2 eV per atom above measured ones, but those of Pt's alloys with Cr or Fe (CrPt₃, FePt, FePt₃ and Fe₃Pt) lay about as far below."], "caution": "Some of these results are doubtful; see the notes after them.", "values": {"formation_energy_eV_per_atom": -0.26, "energy_above_hull_meV_per_atom": 38, "cohesive_energy_eV_per_atom": 4.42, "band_gap_eV": 0.0, "states_at_fermi_level_per_eV_per_atom": 0.38, "unenhanced_sommerfeld_coefficient_mJ_per_K2_per_mol_of_atoms": 0.91, "density_g_per_cm3": 5.01, "volume_Å3_per_atom": 19.21, "magnetic_order": "none", "kind_of_order_is_decided_in_this_method": false, "list_of_orders": [{"order": "spins opposed in 1/3 of the Co–Co pairs at 3.60 Å (0.3 μB on Co)", "energy_meV_per_magnetic_atom": -0.2}, {"order": "parallel spins on Co (0.5 μB on Co)", "energy_meV_per_magnetic_atom": 0}, {"order": "no moments", "energy_meV_per_magnetic_atom": 2.2}], "formation_energy_with_spin_orbit_eV_per_atom": -0.255, "band_gap_with_spin_orbit_eV": 0.0, "states_at_fermi_level_with_spin_orbit_per_eV_per_atom": 0.39, "dimensions_of_bonding": 3, "is_polar": false, "nearest_neighbours_Å": {"Co–Co": 2.12, "Sc–Co": 2.42, "Sc–Bi": 3.26}, "neighbours": {"Sc": "4 Co (1 at 2.42, 2 at 2.77 and 1 at 3.15 Å), 10 Sc at 3.23 to 3.64 Å and 1 Bi at 3.26 Å", "Co": "1 Co at 2.12 Å and 8 Sc (2 at 2.42, 4 at 2.77 and 2 at 3.15 Å)", "Bi": "12 Sc at 3.26 Å [icosahedron]"}, "lowest_mixture_of_other_formulas": [{"formula": "Sc12Co5Bi", "space_group": "Immm", "share_of_atoms": 0.758, "formation_energy_eV_per_atom": -0.284, "structure_is_from": "OQMD"}, {"formula": "ScCo", "space_group": "Pm-3m", "share_of_atoms": 0.21, "formation_energy_eV_per_atom": -0.295, "structure_is_from": "the Materials Project"}, {"formula": "Sc2Bi", "space_group": "P4/nmm", "share_of_atoms": 0.032, "formation_energy_eV_per_atom": -0.66, "structure_is_by_analogy": true}], "energy_above_that_mixture_meV_per_atom": 38}, "structure": {"cell": {"a": 9.005}, "sites": [["Sc", "24g", 0, 0.2023, 0.3006], ["Co", "12e", 0.1176, 0, 0.5], ["Bi", "2a", 0, 0, 0]], "relaxed_in": "r²SCAN", "before_relaxation": {"source": "a calculated one from the Alexandria database", "space_group": "Im-3", "cell": {"a": 9.038}, "sites": [["Sc", "24g", 0, 0.2012, 0.3001], ["Co", "12e", 0.1194, 0, 0.5], ["Bi", "2a", 0, 0, 0]]}}, "notes_on_the_results": {"notes": ["The magnetic order is undecided, since the lowest states are too close to rank with confidence. One of them has a net moment of 0.5 μB per formula unit, and the values are for another.", "This is the lowest state found from ten collinear starts. The list's distances and energies, per Co, are from rougher runs with fewer k-points, on the structure relaxed from parallel spins. With the two compared states relaxed and with the full k-points, this state lies 1.5 meV per Co below the state whose large Co spins are parallel."]}, "run_times": {"relaxation_and_ground_state": ["The learned potential PET-OMat, first guess at the structure, which DFT may not use (19 atoms): 8 s on 4 vCPUs (AMD EPYC).", "r²SCAN single point, 4 runs (19 atoms): from 16 s (5×5×5 k-mesh, light settings) to 61 s (256 k-points) on 4 vCPUs (Intel Xeon), summing to 2.6 min.", "r²SCAN single point, 8 runs (spin-polarised): from 13 s to 1.9 min (both of those: 19 atoms, 5×5×5 k-mesh, light settings) on 16 vCPUs, summing to 6.2 min.", "r²SCAN relaxation, 5 runs: from 20 s (19 atoms, 5×5×5 k-mesh, 5 steps) to 5.8 min (38 atoms, 54 k-points, spin-polarised, 6 steps) on 16 vCPUs, summing to 11 min.", "r²SCAN single point, 3 runs (spin-polarised, light settings): from 50 s (38 atoms, 54 k-points) to 3.3 min (19 atoms, 5×5×5 k-mesh) on 16 vCPUs (AMD EPYC), summing to 5.7 min.", "r²SCAN single point with band energies (19 atoms, 5×5×5 k-mesh, bands at 59 k-points): 10 s on 16 vCPUs (AMD EPYC).", "r²SCAN single point with density of states (19 atoms, 4×4×4 k-mesh, 8×8×8 k-mesh for the density of states): 11 s on 16 vCPUs (Intel Xeon).", "r²SCAN+SOC single point with density of states (19 atoms, 4×4×4 k-mesh, 8×8×8 k-mesh for the density of states): 24 s on 16 vCPUs (AMD EPYC).", "Together these used 6.5 vCPU-hours."]}}